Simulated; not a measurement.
{"material": "amorphous SiO₂/largely crystalline HfO₂ with an oxide layer of 50% Ce and 50% Gd, at 10.9×10¹⁴ cations/cm²", "family": "thinner and thicker dipole layers between amorphous silica and largely crystalline hafnia", "design": {"dopant": "Ce", "codopant": "Gd", "share": 50, "cations": 12}, "added_cations_1e14_per_cm2": {"Ce": 5.44, "Gd": 5.44}, "method": "Learned potentials made this structure. NEP89 quenched the two films, and PET-MAD relaxed them, and then, with every mass set to 25 u, melted the middle of the stack at 5000 K, held it at 3200 K for 4.5 ps, cooled it to 1400 K in 9 ps and then to 100 K, and relaxed it. r²SCAN in VASP at 420 eV (PAW, Γ point, dipole correction) then relaxed it for up to 12 steps, towards 0.12 eV/Å. Atoms tagged 0 stayed where the potentials put them, and those tagged 2 moved as one body. A threshold shift is the vacuum step of a blank, which is the same stack with a layer of HfO₂, less this stack's. The learned potential is poor for open 4f shells, so it melted Y in place of Gd, and only the DFT relaxation tells the two apart. There Gd is trivalent, with its 4f electrons held in the core, so their levels are left out of the gap. Our DFT code has no PAW file of Eu, Gd or Yb with 4f in the core, so VASP calculated these cells. The undoped ones are our DFT code's. The blank's layer has as many cations as this one. What HSE06 adds to the blank is taken from a blank with eight. No cell was tested for whether bonds still join the silica to the hafnia.", "check_against_measurements": "At this dose the method failed its check. With La, Al and Y, mean shifts from the blank were 0.37 V off, where predicting no shift gives 0.29, though the three came out in the measured order. From the stack with no layer, which wasn't the check's zero, they were 0.20 V off. The measured values were interpolated or scaled from other doses, and the other elements and quantities are unchecked at this one. No measured shift was compared for Ce. Measured with Gd alone, in other stacks: about −0.35 V from a cap of unknown dose, though +0.11 V without the gate's silicon overlayer (Caraveo-Frescas et al., Applied Physics Letters, 2012).", "limits": "There is no silicon channel, gate metal or fixed charge, and the layer was put at the interface by hand. The potentials have no explicit long-range electrostatics. PET-MAD's energies favour large dipoles more than r²SCAN's do, so it probably exaggerates differences between layers. The slab's free faces can set its gap. The melt's height is fixed by an assumed volume for each oxide, which the added thickness mostly repeats.", "note": "This is one small glass. Its step scatters from glass to glass by 0.6 to 1.2 V, depending on the layer, so only the mean of many is a prediction. A state's shares are of its weight inside VASP's PAW spheres, and another division would give other shares.", "zero_of_the_shifts": "The blank only adds HfO₂ to HfO₂, which should shift nothing, yet its vacuum step lies 0.41 ± 0.05 V from that of the stack with no layer, for an unknown cause. So the zero of these shifts is unsure by about that much, and those from the blank were mostly more negative than the measured ones.", "threshold_shift_of_all_cells_V": {"mean": -0.702, "standard_error": 0.07, "cells": 125, "mean_from_the_stack_with_no_layer": -0.285}, "r2SCAN": {"vacuum_step_hafnia_less_silica_eV": -0.564, "slab_gap_eV": 1.587, "highest_filled_state_shares": {"O": 0.95, "Si": 0.0, "Hf": 0.05, "Gd": 0.0, "Ce": 0.0}, "lowest_empty_state_shares": {"O": 0.01, "Si": 0.0, "Hf": 0.0, "Gd": 0.0, "Ce": 0.99}, "threshold_shift_V": -1.759, "largest_force_left_eV_per_angstrom": 0.111, "dopants": {"Ce": {"effective_coordination_number": 5.18, "oxygen_bond_angstrom": 2.244, "share_of_its_oxygens_on_Si": 0.21, "share_of_its_oxygens_on_Hf": 0.43}, "Gd": {"effective_coordination_number": 5.36, "oxygen_bond_angstrom": 2.289, "share_of_its_oxygens_on_Si": 0.29, "share_of_its_oxygens_on_Hf": 0.36}}, "Si_O_Si_bridges": 44, "oxygens_on_one_Si": 8, "O_O_bonds": 0}, "structure_from_the_learned_potentials": {"cell_angstrom": [10.5, 10.5, 31.0], "elements": "O O O O O Si Si O Si Si Si Si O O O O O O Si O O O Si O Si Si O Si Si O O O O O O Si O O O O Si O O O O Si Si Si O O O Si Si Si O O O O O O O Si O O O Si O O Si Si O O Hf Hf O Hf Hf O Hf O O O O O Hf O O O O Hf O O Hf Hf Hf Hf Hf O Hf O O Hf Hf O O O O O O O O Hf O O Hf O Hf O O O O O Hf O O Hf O O O O O Hf O O O O Hf O Hf O O O Hf O O O Gd Ce Ce O Ce O O Gd O O O O Gd O O Ce Ce O Ce Gd O Gd O O Gd O O O O O O", "tags": "111000101010110100111100010011000101110011101011010100111101110001110000212121122211121111122121111122212111222222222221211111122122211121121222111111111111111111111111111111111", "positions_angstrom": [[7.58, 0.511, 10.278], [1.219, 7.877, 9.854], [10.155, 2.059, 14.723], [3.056, 2.138, 5.503], [9.836, 2.84, 7.796], [6.588, 8.017, 8.753], [9.386, 7.981, 11.65], [6.633, 6.939, 7.548], [2.76, 8.23, 9.548], [5.746, 5.693, 7.06], [6.264, 3.733, 11.568], [9.728, 3.36, 6.242], [9.406, 9.302, 10.686], [3.862, 1.838, 13.709], [7.892, 8.933, 8.598], [2.705, 1.086, 11.468], [4.562, 0.267, 6.67], [6.863, 2.815, 7.736], [6.542, 6.879, 11.666], [3.129, 4.216, 12.662], [7.473, 2.64, 11.828], [6.352, 7.371, 10.168], [1.737, 2.535, 6.337], [1.404, 1.349, 7.413], [3.181, 6.99, 6.916], [0.6, 6.396, 10.138], [0.522, 5.616, 8.745], [4.098, 9.515, 7.537], [0.157, 0.625, 14.139], [3.995, 9.782, 13.037], [2.936, 9.624, 8.689], [5.341, 8.984, 8.426], [10.031, 4.957, 6.367], [0.329, 0.692, 12.508], [1.696, 6.51, 6.515], [1.15, 1.59, 11.427], [3.49, 8.254, 10.98], [2.962, 7.501, 13.662], [3.284, 7.019, 8.551], [5.412, 4.876, 8.422], [3.969, 0.795, 12.452], [0.565, 1.486, 9.919], [6.731, 5.278, 11.546], [1.871, 3.975, 7.105], [5.557, 3.616, 13.039], [6.883, 3.196, 6.141], [1.543, 4.504, 12.443], [4.077, 3.477, 13.742], [3.531, 8.483, 6.414], [0.941, 3.124, 11.836], [0.426, 2.668, 5.381], [3.871, 8.215, 12.558], [5.512, 3.273, 8.536], [0.095, 1.511, 8.368], [9.61, 6.678, 10.697], [7.848, 7.672, 12.266], [1.456, 5.615, 11.255], [10.3, 8.065, 12.935], [6.562, 4.777, 6.012], [5.36, 0.964, 11.626], [7.476, 0.436, 13.113], [8.641, 10.064, 9.465], [9.449, 0.382, 8.271], [4.343, 6.039, 6.336], [8.344, 2.953, 5.533], [6.99, 1.018, 11.703], [5.582, 3.187, 10.178], [8.621, 4.419, 15.181], [0.892, 5.282, 7.207], [4.426, 1.811, 6.294], [4.299, 2.592, 7.717], [5.72, 2.302, 5.446], [7.48, 1.755, 25.189], [0.394, 2.783, 21.444], [2.227, 0.611, 25.608], [0.506, 8.026, 21.503], [3.979, 1.762, 25.189], [5.712, 9.399, 21.976], [9.369, 0.128, 20.173], [2.224, 5.865, 25.616], [0.476, 3.015, 23.61], [9.227, 8.304, 25.558], [3.637, 6.804, 19.823], [8.334, 7.788, 16.21], [4.007, 2.843, 21.47], [5.732, 0.611, 25.612], [0.538, 4.216, 20.035], [0.692, 6.724, 19.732], [0.512, 1.39, 19.717], [7.404, 2.985, 21.436], [9.236, 4.15, 21.919], [0.474, 5.54, 23.802], [3.974, 7.015, 25.186], [2.304, 0.246, 20.209], [9.227, 9.672, 24.08], [9.301, 5.47, 19.9], [7.564, 8.011, 21.423], [5.862, 6.932, 17.68], [6.394, 2.089, 17.758], [7.809, 7.044, 19.493], [9.224, 5.863, 25.619], [0.476, 1.758, 25.189], [5.728, 9.676, 24.083], [3.699, 4.127, 19.772], [5.726, 5.867, 25.616], [2.241, 9.441, 21.918], [5.65, 4.179, 21.859], [2.278, 4.165, 22.008], [7.479, 0.29, 23.791], [5.726, 3.053, 25.563], [9.228, 3.05, 25.572], [2.226, 9.678, 24.08], [2.224, 8.306, 25.552], [0.476, 8.266, 23.599], [7.477, 7.012, 25.188], [0.476, 0.293, 23.794], [9.226, 4.422, 24.097], [7.486, 3.012, 23.61], [5.723, 8.307, 25.558], [2.361, 0.06, 18.07], [3.978, 8.267, 23.6], [9.127, 1.671, 21.464], [2.205, 5.428, 20.449], [2.198, 6.879, 21.881], [0.562, 9.373, 19.968], [5.669, 0.25, 20.371], [9.298, 6.862, 21.536], [7.482, 8.262, 23.602], [3.976, 5.539, 23.803], [2.186, 1.697, 21.648], [3.98, 0.293, 23.796], [5.727, 4.427, 24.094], [2.229, 3.052, 25.564], [4.614, 1.884, 16.837], [7.081, 1.798, 19.698], [9.387, 5.198, 17.858], [0.475, 7.014, 25.186], [6.246, 6.463, 14.979], [3.978, 8.053, 21.482], [9.226, 0.606, 25.61], [9.299, 9.395, 21.914], [7.479, 5.539, 23.802], [2.224, 4.425, 24.092], [3.979, 3.015, 23.607], [5.725, 1.664, 21.828], [5.788, 6.972, 21.339], [7.568, 5.663, 16.667], [1.758, 7.642, 17.87], [7.636, 8.804, 14.538], [0.889, 6.54, 16.09], [0.462, 0.651, 17.202], [7.566, 1.882, 16.279], [0.528, 8.976, 16.898], [7.326, 8.817, 17.93], [5.338, 7.46, 12.574], [7.479, 9.582, 20.113], [5.934, 4.107, 17.751], [9.079, 10.495, 18.166], [8.054, 2.47, 14.347], [0.828, 4.868, 13.816], [3.12, 5.757, 17.365], [4.394, 6.545, 15.728], [5.656, 5.659, 19.528], [5.844, 0.012, 18.226], [0.18, 4.494, 15.893], [4.229, 10.287, 16.718], [3.973, 4.163, 15.187], [3.401, 3.558, 17.424], [9.562, 10.02, 14.662], [4.0, 9.453, 20.039], [1.053, 8.279, 14.701], [6.138, 9.375, 15.808], [1.488, 0.106, 14.928], [1.337, 2.904, 16.969], [4.025, 1.484, 19.904], [3.196, 8.336, 16.343], [7.556, 4.438, 19.996]]}, "structure_after_r2SCAN": {"cell_angstrom": [10.5, 10.5, 31.0], "elements": "O O O O O Si Si O Si Si Si Si O O O O O O Si O O O Si O Si Si O Si Si O O O O O O Si O O O O Si O O O O Si Si Si O O O Si Si Si O O O O O O O Si O O O Si O O Si Si O O Hf Hf O Hf Hf O Hf O O O O O Hf O O O O Hf O O Hf Hf Hf Hf Hf O Hf O O Hf Hf O O O O O O O O Hf O O Hf O Hf O O O O O Hf O O Hf O O O O O Hf O O O O Hf O Hf O O O Hf O O O Gd Ce Ce O Ce O O Gd O O O O Gd O O Ce Ce O Ce Gd O Gd O O Gd O O O O O O", "tags": "111000101010110100111100010011000101110011101011010100111101110001110000212121122211121111122121111122212111222222222221211111122122211121121222111111111111111111111111111111111", "positions_angstrom": [[7.615, 0.526, 10.187], [1.243, 7.893, 9.873], [10.58, 2.176, 14.595], [3.056, 2.138, 5.503], [9.836, 2.84, 7.796], [6.588, 8.017, 8.753], [9.385, 7.976, 11.606], [6.633, 6.939, 7.548], [2.782, 8.237, 9.54], [5.746, 5.693, 7.06], [6.331, 3.713, 11.532], [9.728, 3.36, 6.242], [9.438, 9.283, 10.637], [3.898, 1.808, 13.589], [7.892, 8.933, 8.598], [2.849, 1.058, 11.301], [4.562, 0.267, 6.67], [6.863, 2.815, 7.736], [6.548, 6.844, 11.64], [3.362, 4.224, 12.502], [7.584, 2.651, 11.695], [6.324, 7.339, 10.146], [1.737, 2.535, 6.337], [1.404, 1.349, 7.413], [3.181, 6.99, 6.916], [0.672, 6.389, 10.13], [0.522, 5.616, 8.745], [4.098, 9.515, 7.537], [0.5, 0.708, 14.049], [4.097, 9.764, 12.978], [2.936, 9.624, 8.689], [5.341, 8.984, 8.426], [10.031, 4.957, 6.367], [0.525, 0.689, 12.418], [1.696, 6.51, 6.515], [1.311, 1.61, 11.334], [3.582, 8.274, 10.92], [2.953, 7.474, 13.509], [3.284, 7.019, 8.551], [5.412, 4.876, 8.422], [4.059, 0.763, 12.35], [0.597, 1.514, 9.894], [6.794, 5.255, 11.515], [1.871, 3.975, 7.105], [5.708, 3.514, 13.027], [6.883, 3.196, 6.141], [1.767, 4.531, 12.357], [4.192, 3.428, 13.651], [3.531, 8.483, 6.414], [1.143, 3.136, 11.788], [0.426, 2.668, 5.381], [3.93, 8.197, 12.495], [5.512, 3.273, 8.536], [0.095, 1.511, 8.368], [9.701, 6.636, 10.753], [7.842, 7.684, 12.173], [1.625, 5.614, 11.152], [10.153, 8.172, 12.972], [6.562, 4.777, 6.012], [5.478, 0.942, 11.594], [7.691, 0.428, 12.968], [8.663, 10.051, 9.433], [9.449, 0.382, 8.271], [4.343, 6.039, 6.336], [8.344, 2.953, 5.533], [7.096, 1.037, 11.618], [5.59, 3.172, 10.172], [8.965, 4.477, 14.94], [0.892, 5.282, 7.207], [4.426, 1.811, 6.294], [4.299, 2.592, 7.717], [5.72, 2.302, 5.446], [7.67, 1.718, 24.828], [0.599, 2.746, 21.117], [2.417, 0.574, 25.247], [0.694, 7.992, 21.178], [4.169, 1.725, 24.827], [5.88, 9.376, 21.625], [9.517, 0.094, 19.891], [2.414, 5.828, 25.255], [0.666, 2.978, 23.248], [9.417, 8.268, 25.196], [3.825, 6.796, 19.535], [8.499, 7.735, 15.905], [4.2, 2.805, 21.158], [5.921, 0.574, 25.25], [0.758, 4.171, 19.715], [0.863, 6.681, 19.451], [0.674, 1.339, 19.437], [7.594, 2.918, 21.099], [9.448, 4.123, 21.555], [0.664, 5.503, 23.44], [4.164, 6.978, 24.825], [2.495, 0.223, 19.894], [9.417, 9.636, 23.718], [9.499, 5.399, 19.671], [7.742, 7.97, 21.109], [5.981, 6.865, 17.418], [6.616, 2.01, 17.439], [7.977, 6.958, 19.197], [9.414, 5.826, 25.258], [0.666, 1.721, 24.828], [5.918, 9.639, 23.722], [3.938, 4.124, 19.547], [5.916, 5.83, 25.254], [2.417, 9.406, 21.573], [5.856, 4.143, 21.509], [2.456, 4.13, 21.666], [7.669, 0.253, 23.43], [5.916, 3.016, 25.202], [9.418, 3.013, 25.21], [2.416, 9.642, 23.718], [2.413, 8.269, 25.191], [0.666, 8.229, 23.238], [7.667, 6.975, 24.827], [0.666, 0.256, 23.432], [9.416, 4.385, 23.735], [7.676, 2.976, 23.249], [5.913, 8.27, 25.197], [2.584, 0.084, 17.784], [4.167, 8.23, 23.239], [9.309, 1.647, 21.148], [2.404, 5.405, 20.128], [2.377, 6.846, 21.554], [0.763, 9.333, 19.621], [5.836, 0.216, 20.02], [9.479, 6.835, 21.227], [7.671, 8.225, 23.24], [4.166, 5.502, 23.442], [2.389, 1.671, 21.306], [4.17, 0.256, 23.434], [5.917, 4.39, 23.732], [2.418, 3.016, 25.202], [4.892, 1.87, 16.448], [7.281, 1.728, 19.378], [9.62, 5.092, 17.624], [0.665, 6.977, 24.824], [6.247, 6.021, 14.81], [4.16, 8.036, 21.157], [9.415, 0.569, 25.248], [9.489, 9.351, 21.567], [7.669, 5.502, 23.441], [2.414, 4.389, 23.731], [4.168, 2.978, 23.245], [5.904, 1.627, 21.472], [5.971, 6.956, 21.04], [7.738, 5.56, 16.436], [1.966, 7.756, 17.758], [7.967, 8.978, 14.318], [1.049, 6.604, 16.031], [0.602, 0.708, 17.03], [7.899, 1.922, 16.035], [0.687, 9.038, 16.74], [7.42, 8.73, 17.648], [5.36, 7.398, 12.57], [7.639, 9.537, 19.812], [6.124, 4.016, 17.529], [9.21, 10.502, 17.906], [8.452, 2.556, 14.12], [1.101, 4.972, 13.724], [3.149, 5.592, 17.26], [4.472, 6.368, 15.612], [5.854, 5.578, 19.298], [5.98, -0.013, 17.888], [0.483, 4.545, 15.842], [4.331, 10.294, 16.234], [3.928, 4.078, 15.082], [3.586, 3.369, 17.356], [9.823, 10.232, 14.645], [4.163, 9.441, 19.719], [1.154, 8.275, 14.619], [6.329, 9.349, 15.499], [1.825, 0.102, 14.763], [1.491, 2.812, 16.889], [4.206, 1.5, 19.536], [3.36, 8.255, 16.16], [7.767, 4.366, 19.681]]}, "run_times": ["melt and quench of 2 cells with the learned potential PET-MAD, 64 runs (177 atoms): 2,506 to 5,642 s each on 4 vCPUs (AMD EPYC, Intel Xeon).", "r²SCAN relaxation in VASP, 128 runs (177 atoms): 2,319 to 20,330 s each on 16 vCPUs (AMD EPYC, Intel Xeon).", "HSE06 single point in VASP, 4 runs (177 atoms): 1,984 to 5,320 s each on 16 vCPUs (AMD EPYC)."]}